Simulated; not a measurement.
{"formula": "Ag3TeF7", "space_group": "Cmc2_1", "property": "spin–orbit splittings at the band edges", "method": {"name": "r²SCAN with spin–orbit coupling", "program": "dft", "known_error": "In our tests on 11 semiconductors with no atom heavier than tellurium, r²SCAN's split-off energies were typically 5% under the measured ones (in Carrier and Wei, arXiv:cond-mat/0403409), while its gaps are usually too narrow, and its spin splittings have had only one test against measurement (Sakano et al., arXiv:1205.3005)."}, "notes": ["The bands, and so the gap, were made self-consistent with spin–orbit coupling, with no atom moved.", "Coordinates of k are in the reciprocal axes of the conventional cell.", "The remaining notes are on the crystal's structure and ground state.", "r²SCAN puts Cu's and Ag's filled d levels too high, so such a compound's gap is typically 1 to 2 eV too narrow, and can close."], "values": {"r²SCAN_gap_without_the_coupling_eV": 2.47, "r²SCAN_gap_with_the_coupling_eV": 2.39, "valence_top_at": "near k = (0.42, 0.37, 0)", "conduction_bottom_at": "near k = (0.17, 0, 0)", "valence_spin_splitting_meV": 33, "valence_spin_splitting_coefficient_α_eV_Å": 0.18, "conduction_spin_splitting_meV": 29, "conduction_spin_splitting_coefficient_α_eV_Å": 0.12}, "structure": {"cell": {"a": 7.532, "b": 10.508, "c": 9.1}, "sites": [["Ag", "4a", 0, 0.0319, 0], ["Ag", "8b", 0.2357, 0.2071, 0.2916], ["Te", "4a", 0, 0.4667, 0.0008], ["F", "4a", 0, 0.0818, 0.2601], ["F", "4a", 0, 0.2303, 0.8741], ["F", "4a", 0, 0.4489, 0.6862], ["F", "8b", 0.1817, 0.3974, 0.4641], ["F", "8b", 0.1952, 0.3739, 0.1042]], "relaxed_in": "r²SCAN", "starting_structure": "a calculated one from the Alexandria database"}, "ground_state": {"method": "r²SCAN", "program": "dft", "energy_above_hull_meV_per_atom": 61, "magnetic_order": "none"}, "notes_on_the_results": {"notes": ["Without the coupling, neither edge is a threefold level that lies clear of the other bands, so no split-off energy is given.", "Spins at the valence edge: the band's two branches lie 33 meV apart. The edge lies 0.102 Å⁻¹ from the zone-boundary point k = (0.5, 0.5, 0), where time reversal makes them meet, and 8.8 meV higher than the band there. Near that point they part by 2αk, with a linear coefficient α of 0.18 eV Å roughly along [3 1 0] and next to nothing across it. The spins keep mostly to one axis, roughly along [3 −2 0]. Their component along it makes up 99% of their squared length, with each direction of k weighted by its splitting squared. The points that are equivalent to it, or nearly, have other axes, and over them all the share is 59%. Rashba's pattern makes up 52% of the spins' squared length, with the same weights.", "Spins at the conduction edge: the band's two branches lie 29 meV apart. The edge lies 0.139 Å⁻¹ from Γ, where time reversal makes them meet, and 7.0 meV lower than the band there. Near Γ they part by 2αk, with a linear coefficient α of 0.12 eV Å along [1 0 0], 0.08 along [0 1 0], and next to nothing at right angles to both. The spins circle round the point at right angles to k, in Rashba's pattern. Their component along any one axis makes up at most 70% of their squared length, with each direction of k weighted by its splitting squared. Rashba's pattern makes up 96% of the spins' squared length, with the same weights."]}, "run_times": {"this_property": ["r²SCAN+SOC single point with band energies (22 atoms, 32 k-points, with a search for the band edges over many further k-points): 1.9 min on 16 vCPUs (AMD EPYC)."]}}